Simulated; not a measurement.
{"formula": "KAgMnCl4", "space_group": "P2_1/m", "property": "refractive index and optical absorption", "method": {"name": "r²SCAN+U+rVV10 by independent particles, moved to HSE06's gap, without excitons, local fields, phonons or spin–orbit coupling", "program": "dft", "known_error": "We have no test on magnets, and in our tests on 54 other crystals with direct gaps over 1.2 eV, it missed the refractive index measured below the gap by 3% on average."}, "notes": ["In a magnet one shift for all transitions is crude, and those within an ion's own shell, which colour many such crystals, are missing.", "The onsets share the error of HSE06's gap. We have no test on such salts of divalent manganese, and in our tests on ten ionic halides without moments, to which it gave 4 to 6 eV, HSE06 was 1.1 to 2.6 eV narrower than the measured band gap.", "The remaining notes are on the crystal's structure and ground state.", "In our tests on five chlorides and bromides, the gap in r²SCAN with a U was up to 1.5 eV too narrow.", "r²SCAN+U+rVV10 can choose the wrong magnetic order, or give one to a crystal that really has none."], "structure": {"cell": {"a": 6.368, "b": 6.907, "c": 8.39, "beta": 104.48}, "sites": [["K", "2e", 0.2274, 0.25, 0.0503], ["Ag", "2e", 0.1937, 0.25, 0.54], ["Mn", "2e", 0.7607, 0.25, 0.6669], ["Cl", "2e", 0.5145, 0.25, 0.4075], ["Cl", "2e", 0.6199, 0.25, 0.8984], ["Cl", "4f", 0.0287, -0.002, 0.7212]], "relaxed_in": "r²SCAN+U+rVV10 (U = 1.7 eV on Mn)", "starting_structure": "a calculated one from the Alexandria database"}, "values": {"refractive_index_at_long_wavelengths": 1.75, "electronic_permittivity": 3.06, "refractive_index_at_589_nm": 1.78, "refractive_index_at_589_nm_by_polarisation": {"along b": 1.76, "at 47° from a": 1.78, "at 32° from c": 1.8}, "birefringence_at_long_wavelengths": 0.043, "birefringence_at_589_nm": 0.045, "abbe_number": 38, "onset_of_direct_absorption_at_1_per_μm_eV": 4.79, "onset_above_band_gap_eV": 0.33, "onset_of_direct_absorption_at_10_per_μm_eV": 5.77, "direct_absorption_at_589_nm_per_μm": 0, "efficiency_of_an_ideal_solar_cell_0.5_μm_thick_by_direct_absorption_percent": 0.0}, "ground_state": {"method": "r²SCAN+U+rVV10", "program": "dft", "energy_above_hull_meV_per_atom": 81, "magnetic_order": "antiferromagnetic"}, "notes_on_the_results": {"notes": ["Every transition is moved up by 0.91 eV, which makes the least direct gap 4.46 eV, as in HSE06. That is also its band gap.", "The transition across r²SCAN+U+rVV10's least direct gap, at Γ, is weak: its Kane energy 2|p|²/m is 0.19 eV, as a mean over polarisations. The first transition at that point whose mean Kane energy is 1 eV or more lies 2.19 eV higher.", "Direct absorption that is under 1 per μm, but can still matter in a thick piece, begins at the least direct gap of 4.46 eV.", "Some polarisation reaches 1 per μm at 4.70 eV, and at 5.01 eV all of them do, a spread of 0.31 eV. The first polarisation lies at 17° from a and the last nearly perpendicular to the ab plane, 66° apart.", "Up to 11 eV, the mean ε₂, smoothed by 0.1 eV, has peaks of 1.4 at 6.1 eV and 4.3 at 9.4 eV."]}, "run_times": {"this_property": ["HSE06 single point with band energies (14 atoms, 18 k-points, bands at 6 k-points, spin-polarised): 26 s on 16 vCPUs (AMD EPYC).", "r²SCAN+U+rVV10 single point with independent-particle optics (14 atoms, 120 k-points, 60-point k-mesh for the optics, 146 bands, k·p interpolation between the k-points, spin-polarised): 2.8 min on 16 vCPUs (Intel Xeon).", "r²SCAN+U+rVV10 single point with independent-particle optics (14 atoms, 120 k-points, 1 k-point for the optics, 43 empty bands, spin-polarised): 41 s on 16 vCPUs (AMD EPYC).", "Together these used 62 vCPU-minutes."]}}